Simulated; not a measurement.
{"formula": "Ti8Ta2Rh", "space_group": "C2/m", "property": "Bader charges", "method": {"name": "r²SCAN, with Bader's analysis of an all-electron density by linearised augmented plane waves (LAPW), on the structure that was relaxed by PAW", "program": "The DFT code, after a first analysis in the DFT code", "known_error": "LAPW is used since a first analysis by PAW showed a very flat density between the atoms. There a small change of the density can create, remove or multiply the electrons outside the atoms, and the DFT code warns that even a small error or strain can change an atom's charge by over 1 e. We give no figure for LAPW's own error, and these values are for one functional, one volume and one k-mesh, and for its default basis. A larger basis can still change or remove a faint maximum."}, "notes": ["Sites are numbered by element in the order of the structure's list, and are given only where an element's atoms differ by 0.05 e or more.", "A Bader charge is not an oxidation state: in a salt it's usually smaller, and in an alloy it also counts how the atoms share the space.", "Our own script averages the atoms' charges, and gives any maximum of the density on a bond between two like atoms of a non-metal or metalloid to those atoms.", "Electrons between the atoms, as in an electride, count as an atom's unless the density has a maximum there.", "The values leave out spin–orbit coupling."], "caution": "The crystal's structure or ground state is in some doubt; see the notes after the results.", "values": {"mean_charges_e": {"Ti": 0.7, "Ta": -1.44, "Rh": -2.66}, "charges_of_unlike_sites_e": {"Ti1": 0.58, "Ti2": 0.79, "Ti3": 0.69, "Ti4": 0.74}, "mean_basin_volumes_Å3": {"Ti": 13.3, "Ta": 25.6, "Rh": 27.4}, "electrons_outside_the_atoms_per_formula_unit": 0.07}, "structure": {"cell": {"a": 15.28, "b": 4.512, "c": 5.385, "beta": 90.69}, "sites": [["Ti", "4i", 0.0828, 0, 0.5849], ["Ti", "4i", 0.1672, 0, 0.0995], ["Ti", "4i", 0.3515, 0, 0.1918], ["Ti", "4i", 0.4559, 0, 0.7245], ["Ta", "4i", 0.2678, 0, 0.6484], ["Rh", "2a", 0, 0, 0]], "relaxed_in": "r²SCAN", "starting_structure": "a calculated one from the Alexandria database"}, "ground_state": {"method": "r²SCAN", "program": "dft", "energy_above_hull_meV_per_atom": 42, "magnetic_order": "antiferromagnetic", "kind_of_order_is_decided_in_this_method": false}, "notes_on_the_results": {"notes": ["The density has maxima away from the nuclei, whose 0.07 electrons per formula unit belong to no atom.", "Those maxima are faint: on the way to a nearby nucleus the density falls by at most 0.07%. The charges of a formula unit's atoms add up to the electrons outside the atoms, and so depend on them too.", "A run by PAW on the same build, with a cutoff of 700 eV, has 0.07 electrons per formula unit outside the atoms, and the same charges within 0.01 e.", "The LAPW run was spin-polarised, and its cell of 11 atoms ended with an absolute magnetisation of 3.67 μB, for the first analysis's 3.45.", "The remaining notes are on the crystal's structure and ground state.", "The magnetic order is undecided, since the lowest states are too close to rank with confidence. DFT often gives a metal weak moments that the real one lacks, so this one's may not be real."]}, "run_times": {"this_property": ["r²SCAN single point with Bader charges (11 atoms, 480 k-points, spin-polarised): 2.8 min on 16 vCPUs (AMD EPYC).", "r²SCAN all-electron LAPW single point with Bader charges (11 atoms, 480 k-points, spin-polarised): 9.3 min on 16 vCPUs (Intel Xeon).", "r²SCAN single point with Bader charges (11 atoms, 480 k-points, spin-polarised, 700 eV cutoff): 3.0 min on 16 vCPUs (Intel Xeon).", "Together these used 4.0 vCPU-hours."]}}